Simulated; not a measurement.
{"formula": "Ga2AlAsSe3", "space_group": "Cm", "property": "dielectric response", "method": {"name": "r²SCAN perturbation theory for the field, and r²SCAN+rVV10 finite displacements for the vibrations, at 0 K", "program": "dft", "known_error": "In our tests against measurements, in r²SCAN, electronic permittivities of main-group and closed-shell compounds were typically 4% too high (65 crystals), and static ones under 20 were 4% off (85, mostly measured at room temperature)."}, "notes": ["In our tests on crystals that have gaps under 1.5 eV and no Pb or Bi, the electronic permittivity was up to 40% off.", "The indices and the reflectance, at normal incidence, hold well below the gap and above the vibrations, and the polarisability is by Clausius and Mossotti's relation. A single permittivity is a mean over directions, and the single index and the reflectance follow from the mean electronic permittivity. The principal indices are listed lowest first, and the birefringence is their spread.", "Tensors have x along a and y in the plane of a and b, and a Born tensor is that of the atom at its site's listed position, with a row for each direction of the field. An element's sites are numbered in the structure's order.", "The listed frequencies are harmonic, at Γ and transverse, with each degenerate set given once. Stability away from Γ wasn't calculated.", "The static permittivity is for a cell that keeps its shape, so it leaves out any part from a piezoelectric strain."], "caution": "Some of these results are doubtful; see the notes after them.", "values": {"static_permittivity": 10.2, "electronic_permittivity": 7.32, "ionic_permittivity": 2.89, "refractive_index": 2.71, "principal_refractive_indices": [2.674, 2.705, 2.738], "birefringence": 0.064, "reflectance_below_the_gap": 0.212, "electronic_polarisability_Å3_per_formula_unit": 27.3, "static_permittivity_tensor": [[9.43, 0, -0.16], [0, 11.5, 0], [-0.16, 0, 9.66]], "electronic_permittivity_tensor": [[7.17, 0, -0.05], [0, 7.5, 0], [-0.05, 0, 7.3]], "born_charges_e": [{"site": "Ga1", "mean": 2.39, "tensor": [[2.13, 0, 0.4], [0, 2.5, 0], [-0.39, 0, 2.54]]}, {"site": "Ga2", "mean": 2.43, "tensor": [[2.16, 0, -0.45], [0, 2.61, 0], [0.3, 0, 2.53]]}, {"site": "Al", "mean": 2.41, "tensor": [[2.9, 0, -0.18], [0, 2.44, 0], [-0.09, 0, 1.89]]}, {"site": "As", "mean": -1.87, "tensor": [[-1.74, 0, -0.09], [0, -2.08, 0], [0.01, 0, -1.78]]}, {"site": "Se1", "mean": -1.62, "tensor": [[-2.53, 0, 0.29], [0, -0.85, 0], [0.28, 0, -1.48]]}, {"site": "Se2", "mean": -1.77, "tensor": [[-2.11, 0, -0.41], [0, -2.16, 0], [-0.52, 0, -1.04]]}, {"site": "Se3", "mean": -1.97, "tensor": [[-0.81, 0, 0.45], [0, -2.46, 0], [0.4, 0, -2.66]]}], "infrared_active_frequencies_cm-1": [47, 64, 74, 86, 93, 119, 171, 191, 204, 217, 218, 249, 253, 262, 281, 290, 340, 421], "permittivity_that_each_adds": [0.42, 0.09, 0.0, 0.03, 0.01, 0.04, 0.04, 0.02, 0.14, 0.32, 0.25, 0.23, 0.17, 0.15, 0.41, 0.19, 0.26, 0.11], "other_optical_frequencies_cm-1": [], "highest_polar_longitudinal_frequency_cm-1": 431}, "structure": {"cell": {"a": 13.002, "b": 3.873, "c": 6.789, "beta": 99.18}, "sites": [["Ga", "2a", 0, 0, 0], ["Ga", "2a", 0.4921, 0, 0.5077], ["Al", "2a", 0.2289, 0, 0.7672], ["As", "2a", 0.4212, 0, 0.8173], ["Se", "2a", 0.1817, 0, 0.0811], ["Se", "2a", 0.681, 0, 0.548], ["Se", "2a", 0.9214, 0, 0.3102]], "relaxed_in": "r²SCAN+rVV10", "starting_structure": "a calculated one, made by putting other elements into a structure from the Materials Project or the Crystallography Open Database and relaxing it with the learned potential PET-OMat"}, "ground_state": {"method": "r²SCAN+rVV10", "program": "dft", "energy_above_hull_meV_per_atom": 28, "magnetic_order": "none"}, "notes_on_the_results": {"notes": ["The least direct gap is only 0.96 eV in r²SCAN+rVV10, whose gaps are usually too narrow, so the electronic permittivity and the figures that grow with it may be too large. In our tests r²SCAN's ε∞ was 7% above measurement in GaAs, but 29% in Cu₂O, whose band edge has d states.", "Of the 2.89 that the ions add to the mean permittivity, 0.42 comes from the vibration at 47 cm⁻¹ (kinetic energy 76% Se and 14% Ga), 0.41 from that at 281 cm⁻¹ (73% Al and 25% Se) and 0.32 from that at 217 cm⁻¹ (50% Se and 49% Ga). The polar vibrations' mean frequency, weighted by what each adds and taken over inverse squares, is 106 cm⁻¹.", "The lowest optical vibration's kinetic energy is 76% Se and 14% Ga, and the highest one's 83% Al and 16% Se.", "The remaining notes are on the crystal's structure and ground state.", "At its size, the gap in r²SCAN+rVV10 is typically 20 to 40% too narrow, by our tests, and can be under half the real one."]}, "run_times": {"this_property": ["r²SCAN+rVV10 finite-difference Γ-point phonons with their ground state (7 atoms, 128 k-points): 87 s on 16 vCPUs (AMD EPYC).", "r²SCAN DFPT permittivity and Born charges with their ground state (7 atoms, 128 k-points, 363-point k-mesh for the density and further k-points of its own for the field's response): 92 s on 16 vCPUs (AMD EPYC).", "Together these used 48 vCPU-minutes."]}}